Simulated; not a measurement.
{"formula": "Fe2Pd8Pt", "space_group": "Immm", "property": "plasma frequency and Fermi velocity", "method": {"name": "r²SCAN", "program": "The DFT code and BoltzTraP2 26.3.1", "known_error": "In our tests on 28 metals, its plasma frequencies missed the measured ones by 13% in the median and were mostly too high, most of all in the magnets Fe and FeSn, at 1.7 and 2.6 times the measured."}, "notes": ["BoltzTraP2 interpolated the bands from 4163 irreducible k-points. The sums over the Fermi surface are at 300 K, without spin–orbit coupling. The plasma frequency is Drude's, unscreened. All electrons are taken to have one mean free path λ, which isn't calculated. Correlations that make electrons heavier are left out.", "These are the figures of the magnetic order that is given, and can change much with that order.", "The remaining notes are on the crystal's structure and ground state.", "r²SCAN puts the magnetic metals Cr, Fe and Co too low in energy beside many of their compounds, so one that has been made can seem unstable, most of all where that element is among its competing phases.", "r²SCAN can give a metal moments that are too large, or that the real one lacks, and can choose the wrong order."], "values": {"plasma_frequency_eV": 3.54, "rms_fermi_velocity_1e5_m_per_s": 3.65, "resistivity_times_mean_free_path_1e-16_ohm_m2": 18.4, "lowest_plasma_frequency_eV": 3.2, "highest_plasma_frequency_eV": 3.94, "resistivity_times_mean_free_path_along_best_axis_1e-16_ohm_m2": 14.4, "resistivity_times_mean_free_path_along_worst_axis_1e-16_ohm_m2": 23.1, "spin_polarisation_of_current_percent": 56}, "structure": {"cell": {"a": 4.035, "b": 6.92, "c": 11.85}, "sites": [["Fe", "4i", 0, 0, 0.192], ["Pd", "4g", 0, 0.1964, 0], ["Pd", "4j", 0.5, 0, 0.345], ["Pd", "8l", 0, 0.28, 0.3417], ["Pt", "2c", 0.5, 0.5, 0]], "relaxed_in": "r²SCAN", "starting_structure": "a calculated one from the Alexandria database"}, "ground_state": {"method": "r²SCAN", "program": "dft", "energy_above_hull_meV_per_atom": 84, "magnetic_order": "ferromagnetic"}, "notes_on_the_results": {"notes": ["The plasma frequency is 3.94 eV along a, 3.45 along c and 3.20 along b, with a root mean square of 3.54.", "The resistivity times λ is 14.4 × 10⁻¹⁶ Ω m² along a, 19.7 along c and 23.1 along b, with a harmonic mean of 18.4.", "The mean plasma frequency is 3.13 eV for the majority spin and 1.67 eV for the minority spin, which add in squares. In these sums the two spins have 0.14 and 0.40 states per eV and atom, with root-mean-square velocities of 6.30 and 2.00 × 10⁵ m/s. With one relaxation time, the current's spin polarisation is 56%, in favour of the majority spin."]}, "run_times": {"this_property": ["r²SCAN single point with band energies, 25 runs (11 atoms, 540 k-points, spin-polarised): from 32 s (bands at 93 k-points) to 75 s (bands at 320 k-points) on 16 vCPUs (Intel Xeon), summing to 25 min.", "BoltzTraP2, band interpolation and Boltzmann transport, 4 runs (11 atoms): from 16 s (15 bands, 93 irreducible k-points) to 33 s (16 bands, 1,513 irreducible k-points) on 4 vCPUs (Intel Xeon), summing to 87 s.", "BoltzTraP2, band interpolation and Boltzmann transport (11 atoms, 16 bands, 4,163 irreducible k-points): 94 s on 32 vCPUs (AMD EPYC).", "Together these used 7.6 vCPU-hours."]}}